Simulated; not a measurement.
{"formula": "Ta3Co", "space_group": "Pm-3n", "property": "magnetic ground state among collinear orders", "method": {"name": "r²SCAN", "program": "dft", "known_error": "On metals of V to Ni other than oxides and halides in our tests, it told rightly whether a magnet has a net moment or is an antiferromagnet in 82 of 96, made strong magnets' net moments 14% too large on average, and gave moments to 13 of 22 that have no magnetic order. Its competing phases and elements may have used any of our builds. Put on one zero, their energies agreed within 0.13 meV per atom in nine of ten, but about one magnetic run in fifty ended in another state."}, "notes": ["The moments are spins alone, and a site's is that within a sphere whose radius is about 0.4 of its atom's shortest bond.", "The values with spin–orbit coupling rest on a further run, with no atom moved and the spins started along c. All the others leave it out.", "r²SCAN puts the magnetic metals Cr, Fe and Co too low in energy beside many of their compounds, so one that has been made can seem unstable, most of all where that element is among its competing phases.", "Plain r²SCAN's moments in the antiferromagnetic metals that we tested were about right where the measured ones are large, but 1 to 2 μB too high where those are about 2 μB or less. Plain r²SCAN also gives moments, small or large, to many metals that have no magnetic order."], "caution": "Some of these results are doubtful; see the notes after them.", "values": {"magnetic_order": "antiferromagnetic", "kind_of_order_is_decided_in_this_method": true, "net_moment_μB_per_formula_unit": 0.0, "site_moments_μB": {"Co": [0.94, -0.94]}, "with_spin_orbit": {"sizes_of_spin_moments_μB": {"Co": 0.98}}, "without_it_on_the_same_k_points": {"sizes_of_spin_moments_μB": {"Co": 1.0}}, "list_of_orders": [{"order": "the ground state's order (spins opposed in half of the Co–Co pairs at 4.38 Å and 2/3 at 5.05 Å)", "energy_meV_per_magnetic_atom": -4.2}, {"order": "parallel spins", "energy_meV_per_magnetic_atom": 0}, {"order": "spins opposed in half of the Co–Co pairs at 4.38 Å and all at 5.05 Å", "energy_meV_per_magnetic_atom": 1.9}, {"order": "spins opposed in half of the Co–Co pairs at 4.38 Å and 1/3 at 5.05 Å (0.7 μB on Co)", "energy_meV_per_magnetic_atom": 5.7}, {"order": "spins opposed in all of the Co–Co pairs at 4.38 Å and none at 5.05 Å (0.3 μB on Co)", "energy_meV_per_magnetic_atom": 10.4}]}, "structure": {"cell": {"a": 5.057}, "sites": [["Ta", "6c", 0.25, 0, 0.5], ["Co", "2a", 0, 0, 0]], "relaxed_in": "r²SCAN", "starting_structure": "a calculated one from the Alexandria database"}, "ground_state": {"method": "r²SCAN", "program": "dft", "energy_above_hull_meV_per_atom": 95}, "notes_on_the_results": {"notes": ["By their coarse meshes of k-points, the list's energies can be several meV off.", "Learned potentials relaxed some other structures of this formula and put them higher, and DFT didn't calculate them, so one may still be lower.", "Spins are opposed in half of the Co–Co pairs at 4.38 Å and in 2/3 at 5.06 Å. The spins form alternating (110) layers, 3.6 Å apart.", "This is the lowest state found from six collinear starts. The list's distances and energies, per Co, are from rougher runs with fewer k-points, on the structure relaxed from parallel spins. With the two compared states relaxed and with the full k-points, this state lies 4.0 meV per Co below parallel spins. The list leaves out the state without moments, which lies at +10.3.", "In its magnetic order, a distortion strains the crystal by up to 0.3%, which is averaged out in the structure that is given."]}}